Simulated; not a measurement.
{"formula": "Ca6Sb2ON", "space_group": "Fm-3m", "property": "electric field gradients and quadrupole couplings", "method": {"name": "r²SCAN", "program": "dft", "known_error": "In our tests on 74 crystals, 83 quadrupole couplings of various elements lay typically 10% from the measured ones, and within 25% four times in five, though small ones can be far off."}, "notes": ["The gradients are for atoms at rest. Vzz is the tensor's principal value of largest size. A coupling is the size of eQVzz/h, for the isotope's tabulated quadrupole moment Q (Stone, IAEA, INDC(NDS)-0833, 2021).", "Spin–orbit coupling is left out, which can move the gradients at and beside Sb. In our tests it moved some heavy elements' by next to nothing, and Bi's in Bi₂Se₃ by over half."], "values": {"sites": {"Ca": {"Vzz_1e21_V_per_m2": -6.44, "asymmetry": 0.0, "Vzz_axis": "along ⟨100⟩ (along its bonds to N and O)", "isotope": "43Ca", "quadrupole_coupling_size_MHz": 6.35, "highest_NQR_line_MHz": 1.36}, "Sb": {"Vzz_1e21_V_per_m2": 0.0}, "O": {"Vzz_1e21_V_per_m2": 0.0}, "N": {"Vzz_1e21_V_per_m2": 0.0}}}, "structure": {"cell": {"a": 9.626}, "sites": [["Ca", "24e", 0.2522, 0, 0], ["Sb", "8c", 0.25, 0.25, 0.25], ["O", "4a", 0, 0, 0], ["N", "4b", 0.5, 0.5, 0.5]], "relaxed_in": "r²SCAN", "starting_structure": "a calculated one from the Alexandria database"}, "ground_state": {"method": "r²SCAN", "program": "dft", "energy_above_hull_meV_per_atom": 41, "magnetic_order": "none"}, "notes_on_the_results": {"notes": ["Among the atoms of Ca, Vzz lies along 3 different directions."]}, "run_times": {"this_property": ["r²SCAN single point with electric field gradients (10 atoms, 12×12×12 k-mesh): 6 s on 16 vCPUs (AMD EPYC).", "r²SCAN single point with electric field gradients (10 atoms, 1,024 k-points): 13 s on 4 vCPUs (AMD EPYC).", "Together these used 2.5 vCPU-minutes."]}}